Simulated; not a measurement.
{"formula": "BeSiAs2", "space_group": "I-42d", "property": "point defect", "of": {"defect": "Be vacancy"}, "method": {"name": "r²SCAN supercell at one k-point, searched from several starting structures in PBEsol, corrected for its size, and set against HSE06's band edges", "program": "VASP 6.6.1, with our DFT code for the band edges and the permittivity, and pydefect 0.10.1 for the correction", "known_error": "This sort of defect wasn't checked systematically, but donors' levels deeper than 0.1 eV were 0.4 eV from measured ones on average, and anion vacancies' 0.6 eV; formation energies were 0.5 eV off for Schottky and Frenkel pairs, nearly all in halides, and a like calculation of neutral oxygen vacancies was 0.8 eV off."}, "notes": ["Charges from +2 to −2 were calculated, in a supercell of 48 atoms whose images lie 10.0 Å apart. There, at one mean-value k-point, away from Γ, VASP relaxed 22 defect structures with PBEsol, and then, with r²SCAN, the best at each charge that the defect held. A relaxation stops, often at its first step in the second functional, once it is predicted to gain under 4 meV more in the first or 8 meV in the second, and that gain is counted. One that runs out of steps may have up to 50 meV left. The size correction (after Kumagai and Oba) uses a static permittivity of 10.5 to 10.8 by axis.", "The remaining notes are on the crystal's structure and ground state.", "The gap in r²SCAN is typically 20 to 30% too narrow, by our tests."], "caution": "Some of these results are doubtful; see the notes after them.", "structure": {"cell": {"a": 5.334, "c": 10.646}, "sites": [["Be", "4a", 0, 0, 0], ["Si", "4b", 0, 0, 0.5], ["As", "8d", 0.2331, 0.25, 0.125]], "relaxed_in": "r²SCAN", "starting_structure": "a calculated one from the Materials Project"}, "values": {"host_band_gap_eV": 1.66, "stable_charges": [0, -1, -2], "transition_levels": [{"charges": "0/-1", "above_valence_band_eV": 0.27, "below_conduction_band_eV": 1.39, "kind": "probably a shallow acceptor"}, {"charges": "-1/-2", "above_valence_band_eV": 0.66, "below_conduction_band_eV": 1.0}], "formation_energy_with_fermi_level_at_valence_band_top_eV": {"+2": 2.57, "0": 2.34, "-1": 2.61, "-2": 3.27}, "formation_energy_with_fermi_level_in_mid_gap_eV": 1.61, "growth_for_these_energies": {"favours_the_defect": "most", "chemical_potentials_from_elements_at_0_K_eV": {"Be": -0.85}, "in_equilibrium_with": ["solid SiAs₂ from the Materials Project"]}, "opposite_growth": {"chemical_potentials_from_elements_at_0_K_eV": {"Be": 0.0}, "in_equilibrium_with": ["elemental Be"], "adds_to_formation_energy_eV": 0.85}, "unpaired_electrons": {"0": null, "-1": 1, "-2": 0}}, "ground_state": {"method": "r²SCAN", "program": "our DFT code", "energy_above_hull_meV_per_atom": 0, "magnetic_order": "none"}, "notes_on_the_results": {"notes": ["Aligned by the mean electrostatic potential, HSE06's valence-band top lies 0.24 eV below r²SCAN's, and its conduction-band bottom 0.10 eV above r²SCAN's, whose gap is 1.32 eV with the supercell's settings. Unless it is said below, a deep level stays put while those edges move, so its depth changes by that edge's shift.", "No positive state was found to be stable in the gap (though the crossing (+2/0) lies only 0.11 eV inside the valence band). At a charge of 0 and −1 the hole has a wide orbital made of the band's own states, so that hole's energy is counted from the valence-band top, and moves with it from r²SCAN to HSE06.", "At a charge of −2, its 4 nearest As (at first 2.26 Å away) move about 0.1 Å inwards. At a charge of −1, with one unpaired electron and 40% of the atoms' spin on two As, its 4 nearest As (at first 2.26 Å away) move about 0.1 Å inwards. At a charge of 0, its 4 nearest As (at first 2.26 Å away) move about 0.1 Å inwards.", "At a charge of +2 it or the atoms near it can rearrange, but the best such structure that was found misses being stable by 0.23 eV where it comes nearest: one As atom nearby moves 2.0 Å, into the empty site, and then has 3 As at 2.48 Å.", "The following capture's numbers are only for information, and aren't settled, since a carrier has a wide orbital, which so small a cell confines. At a charge of −1 the defect can capture an electron from the conduction-band bottom, which frees 1.00 eV. The atoms then move, by 1.0 amu^½ Å in mass-weighted distance, and give 0.14 eV to phonons, so the emission peaks at 0.86 eV. Of that relaxation, 0.03 eV is the correction for the cell's size, mostly for the ions' polarisation beyond it. The motion and its forces are only those within the cell. By the forces that set off that motion, the phonons' mean energy is 43 meV, and so the Huang–Rhys factor is 3.2. That makes the band 0.18 eV wide at half its height in the cold, and 0.22 eV at 300 K. The two states' parabolas cross 1.3 eV up, which is the classical barrier to capture without light. Any error in HSE06's gap passes into these energies.", "At a charge of 0 or above, the vacancy's holes can bond the anions around it in many ways. So further starting structures brought those anions together, or moved one towards the empty site. The most promising new structures, if any, were also relaxed in r²SCAN, and count where it finds them clearly lower. A still lower one isn't ruled out. The spin isn't settled, since with two unpaired electrons the charge of 0 lies only about 0.12 eV higher than with none.", "With the Fermi level less than 0.02 eV below the conduction-band bottom its energy is below zero, so it would form until it had pushed the Fermi level back.", "The level (0/−1) is probably shallow, since nearly all of its depth is the correction for the cell's size. Each charge's spin was chosen at a k-point that splits degenerate levels, and in PBEsol unless another came close there, so a higher one may be the true one. Only the nearest neighbours are listed, so longer bonds may be left out."]}, "run_times": {"this_property": ["Our DFT code, r²SCAN single point (8 atoms, 75 k-points): 7 s on 4 vCPUs (AMD EPYC).", "Our DFT code, HSE06 single point with band energies (8 atoms, 5×5×5 k-mesh, bands at 2 k-points): 38 s on 16 vCPUs (AMD EPYC).", "Our DFT code, r²SCAN single point with band energies (8 atoms, 147 k-points, bands at 4 k-points): 8 s on 4 vCPUs (AMD EPYC).", "Our DFT code, r²SCAN DFPT Γ-point phonons, permittivity and Born charges with their ground state (8 atoms, 147 k-points, further k-points of its own for the field's response): 25 s on 16 vCPUs (AMD EPYC).", "pydefect, finite-size charge corrections, 20 runs: 2 to 3 s each on 4 vCPUs, summing to 42 s.", "Its runs, timed or not, include those on the perfect crystal, and any on an element, but not those behind its hull of competing phases."]}}